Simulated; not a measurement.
{"series": "Responses to fields and strains: Fluorite oxides with 2 Gd on cation sites and 1 anion vacancy, in a cell of 32 formula units, stress-free", "what_changes": "the host", "about": "These values are gathered from the members' own records, and the series may have further members that aren't given here. A pair of members is compared in the methods that have both. The methods disagree on it if two put it in opposite orders, each by more than any stated margin, and it's otherwise too close to tell if one is within that margin. Signs are counted likewise. A percentage is null where the mean size is within the margin. Agreement between methods doesn't show that they're right.", "quantities": [{"quantity": "the polar phase's mean static permittivity", "methods_and_checks": ["DFT, for one domain at 0 K, from structures that the learned potential PET-MAD proposed. Each functional has its own relaxations. Against measurements, the static permittivity of stress-free cells in r²SCAN+rVV10 had errors of −31 to +145% (8 values) in HfO2 and its alloys and −11 to +27% (6 values) in ZrO2 and its alloys."], "members": [{"member": "Hf0.5Zr0.5O2", "r²SCAN+rVV10": 23.1, "r²SCAN": 23.8, "PBEsol": 24.4, "LDA": 23.0, "HSE06": 23.0}, {"member": "HfO2", "r²SCAN+rVV10": 21.2, "r²SCAN": 21.9, "PBEsol": 22.6, "LDA": 21.4, "HSE06": 21.2}, {"member": "ZrO2", "r²SCAN+rVV10": 26.6, "r²SCAN": 27.2, "PBEsol": 27.7, "LDA": 27.6, "HSE06": 26.2}, {"member": "Hf0.75Zr0.25O2", "r²SCAN+rVV10": 22.0, "r²SCAN": 22.7, "PBEsol": 23.4, "LDA": 22.1, "HSE06": 22.0}, {"member": "Hf0.25Zr0.75O2", "r²SCAN+rVV10": 24.3, "r²SCAN": 25.1, "PBEsol": 25.6, "LDA": 24.1, "HSE06": 24.2}], "agreement": {"margin": 0.3, "all methods": {"on_each_member's_sign": {"agree": 5, "disagree": 0}, "on_each_pair's_order": {"agree": 10, "disagree": 0}}, "r²SCAN against r²SCAN+rVV10": {"on_each_member's_sign": {"agree": 5, "disagree": 0}, "on_each_pair's_order": {"agree": 10, "disagree": 0}, "mean_difference": 0.7, "mean_absolute_difference_as_percent_of_the_mean_size": 3.0, "mean_absolute_difference_in_changes_between_members_as_percent_of_their_mean_size": 3.1}, "PBEsol against r²SCAN+rVV10": {"on_each_member's_sign": {"agree": 5, "disagree": 0}, "on_each_pair's_order": {"agree": 10, "disagree": 0}, "mean_difference": 1.3, "mean_absolute_difference_as_percent_of_the_mean_size": 5.5, "mean_absolute_difference_in_changes_between_members_as_percent_of_their_mean_size": 5.3}, "LDA against r²SCAN+rVV10": {"on_each_member's_sign": {"agree": 5, "disagree": 0}, "on_each_pair's_order": {"agree": 10, "disagree": 0}, "mean_difference": 0.2, "mean_absolute_difference_as_percent_of_the_mean_size": 1.4, "mean_absolute_difference_in_changes_between_members_as_percent_of_their_mean_size": 20.6}, "HSE06 against r²SCAN+rVV10": {"on_each_member's_sign": {"agree": 5, "disagree": 0}, "on_each_pair's_order": {"agree": 10, "disagree": 0}, "mean_difference": -0.12, "mean_absolute_difference_as_percent_of_the_mean_size": 0.5, "mean_absolute_difference_in_changes_between_members_as_percent_of_their_mean_size": 6.9}}}, {"quantity": "the polar phase's e33, in C/m²", "methods_and_checks": ["DFT, for one domain at 0 K, from structures that the learned potential PET-MAD proposed. Each functional has its own relaxations. Signs are for an axis along the polarisation, as counted from the fluorite structure. This quantity wasn't checked against measurements in HfO2 or ZrO2."], "members": [{"member": "Hf0.5Zr0.5O2", "r²SCAN+rVV10": -1.52, "r²SCAN": -1.34, "PBEsol": -1.4, "LDA": -1.6, "HSE06": -1.27}, {"member": "HfO2", "r²SCAN+rVV10": -1.42, "r²SCAN": -1.29, "PBEsol": -1.33, "LDA": -1.47, "HSE06": -1.27}, {"member": "ZrO2", "r²SCAN+rVV10": -1.22, "r²SCAN": -1.01, "PBEsol": -1.13, "LDA": -1.26, "HSE06": -0.86}, {"member": "Hf0.75Zr0.25O2", "r²SCAN+rVV10": -1.46, "r²SCAN": -1.29, "PBEsol": -1.35, "LDA": -1.52, "HSE06": -1.25}, {"member": "Hf0.25Zr0.75O2", "r²SCAN+rVV10": -1.58, "r²SCAN": -1.38, "PBEsol": -1.45, "LDA": -1.67, "HSE06": -1.29}], "agreement": {"margin": 0.015, "all methods": {"on_each_member's_sign": {"agree": 5, "disagree": 0}, "on_each_pair's_order": {"agree": 8, "disagree": 1, "too_close_to_tell": 1}}, "r²SCAN against r²SCAN+rVV10": {"on_each_member's_sign": {"agree": 5, "disagree": 0}, "on_each_pair's_order": {"agree": 9, "disagree": 0, "too_close_to_tell": 1}, "mean_difference": 0.178, "mean_absolute_difference_as_percent_of_the_mean_size": 12.4, "mean_absolute_difference_in_changes_between_members_as_percent_of_their_mean_size": 23.2}, "PBEsol against r²SCAN+rVV10": {"on_each_member's_sign": {"agree": 5, "disagree": 0}, "on_each_pair's_order": {"agree": 10, "disagree": 0}, "mean_difference": 0.108, "mean_absolute_difference_as_percent_of_the_mean_size": 7.5, "mean_absolute_difference_in_changes_between_members_as_percent_of_their_mean_size": 13.4}, "LDA against r²SCAN+rVV10": {"on_each_member's_sign": {"agree": 5, "disagree": 0}, "on_each_pair's_order": {"agree": 10, "disagree": 0}, "mean_difference": -0.064, "mean_absolute_difference_as_percent_of_the_mean_size": 4.4, "mean_absolute_difference_in_changes_between_members_as_percent_of_their_mean_size": 15.9}, "HSE06 against r²SCAN+rVV10": {"on_each_member's_sign": {"agree": 5, "disagree": 0}, "on_each_pair's_order": {"agree": 8, "disagree": 1, "too_close_to_tell": 1}, "mean_difference": 0.252, "mean_absolute_difference_as_percent_of_the_mean_size": 17.5, "mean_absolute_difference_in_changes_between_members_as_percent_of_their_mean_size": 61.0}}}, {"quantity": "the polar phase's d33 with its plane clamped, in pm/V", "methods_and_checks": ["DFT, for one domain at 0 K, from structures that the learned potential PET-MAD proposed. Each functional has its own relaxations. Signs are for an axis along the polarisation, as counted from the fluorite structure. This quantity wasn't checked against measurements in HfO2 or ZrO2."], "members": [{"member": "Hf0.5Zr0.5O2", "r²SCAN+rVV10": -4.16, "r²SCAN": -3.61, "PBEsol": -3.93, "LDA": -4.36, "HSE06": -3.31}, {"member": "HfO2", "r²SCAN+rVV10": -3.72, "r²SCAN": -3.34, "PBEsol": -3.61, "LDA": -3.86, "HSE06": -3.25}, {"member": "ZrO2", "r²SCAN+rVV10": -3.26, "r²SCAN": -2.7, "PBEsol": -3.13, "LDA": -3.32, "HSE06": -2.21}, {"member": "Hf0.75Zr0.25O2", "r²SCAN+rVV10": -3.89, "r²SCAN": -3.42, "PBEsol": -3.72, "LDA": -4.06, "HSE06": -3.22}, {"member": "Hf0.25Zr0.75O2", "r²SCAN+rVV10": -4.38, "r²SCAN": -3.77, "PBEsol": -4.11, "LDA": -4.61, "HSE06": -3.39}], "agreement": {"margin": 0.05, "all methods": {"on_each_member's_sign": {"agree": 5, "disagree": 0}, "on_each_pair's_order": {"agree": 9, "disagree": 0, "too_close_to_tell": 1}}, "r²SCAN against r²SCAN+rVV10": {"on_each_member's_sign": {"agree": 5, "disagree": 0}, "on_each_pair's_order": {"agree": 10, "disagree": 0}, "mean_difference": 0.514, "mean_absolute_difference_as_percent_of_the_mean_size": 13.2, "mean_absolute_difference_in_changes_between_members_as_percent_of_their_mean_size": 20.5}, "PBEsol against r²SCAN+rVV10": {"on_each_member's_sign": {"agree": 5, "disagree": 0}, "on_each_pair's_order": {"agree": 10, "disagree": 0}, "mean_difference": 0.182, "mean_absolute_difference_as_percent_of_the_mean_size": 4.7, "mean_absolute_difference_in_changes_between_members_as_percent_of_their_mean_size": 15.7}, "LDA against r²SCAN+rVV10": {"on_each_member's_sign": {"agree": 5, "disagree": 0}, "on_each_pair's_order": {"agree": 10, "disagree": 0}, "mean_difference": -0.16, "mean_absolute_difference_as_percent_of_the_mean_size": 4.1, "mean_absolute_difference_in_changes_between_members_as_percent_of_their_mean_size": 14.9}, "HSE06 against r²SCAN+rVV10": {"on_each_member's_sign": {"agree": 5, "disagree": 0}, "on_each_pair's_order": {"agree": 9, "disagree": 0, "too_close_to_tell": 1}, "mean_difference": 0.806, "mean_absolute_difference_as_percent_of_the_mean_size": 20.8, "mean_absolute_difference_in_changes_between_members_as_percent_of_their_mean_size": 55.2}}}, {"quantity": "the tetragonal phase's mean static permittivity", "methods_and_checks": ["DFT, for one domain at 0 K, from structures that the learned potential PET-MAD proposed. Each functional has its own relaxations. Against measurements, the static permittivity of stress-free cells in r²SCAN+rVV10 had errors of −31 to +145% (8 values) in HfO2 and its alloys and −11 to +27% (6 values) in ZrO2 and its alloys."], "members": [{"member": "Hf0.5Zr0.5O2", "note": "In r²SCAN+rVV10, r²SCAN and HSE06 the tetragonal cell has distorted with the cell's own period, and only 53 to 76% of the Hf and Zr that could have eight bonds keep them. That can halve its permittivity. The other methods are in a less distorted form. In r²SCAN+rVV10 the tetragonal cell would deform if it were wholly free, so its permittivity is only that of a held cell. The other methods weren't tested for that. The tetragonal phase's atoms moved further after its cell was relaxed, which leaves a stress of 0.5 GPa in r²SCAN+rVV10.", "PBEsol": 52.4, "LDA": 42.6, "HSE06": 35.6}, {"member": "HfO2", "note": "In r²SCAN and HSE06 the tetragonal cell has distorted with the cell's own period, and only 23% of the Hf and Zr that could have eight bonds keep them. That can halve its permittivity. The other methods are in a less distorted form. In r²SCAN+rVV10 the tetragonal cell would deform if it were wholly free, so its permittivity is only that of a held cell. The other methods weren't tested for that.", "PBEsol": 61.6, "LDA": 42.1, "HSE06": 27.1}, {"member": "ZrO2", "r²SCAN+rVV10": 41.6, "r²SCAN": 47.8, "PBEsol": 43.8, "LDA": 35.9, "HSE06": 44.6}, {"member": "Hf0.75Zr0.25O2", "r²SCAN+rVV10": 52.8, "r²SCAN": 61.9, "PBEsol": 54.6, "LDA": 40.4, "HSE06": 62.1}, {"member": "Hf0.25Zr0.75O2", "r²SCAN+rVV10": 41.2, "r²SCAN": 42.6, "PBEsol": 44.1, "LDA": 41.0, "HSE06": 39.3}]}, {"quantity": "the monoclinic phase's mean static permittivity", "methods_and_checks": ["DFT, for one domain at 0 K, from structures that the learned potential PET-MAD proposed. Each functional has its own relaxations. Against measurements, the static permittivity of stress-free cells in r²SCAN+rVV10 had errors of −31 to +145% (8 values) in HfO2 and its alloys and −11 to +27% (6 values) in ZrO2 and its alloys."], "members": [{"member": "Hf0.5Zr0.5O2", "r²SCAN+rVV10": 18.2, "r²SCAN": 18.7, "PBEsol": 19.1, "LDA": 18.2, "HSE06": 18.0}, {"member": "HfO2", "r²SCAN+rVV10": 17.1, "r²SCAN": 17.5, "PBEsol": 18.1, "LDA": 17.2, "HSE06": 16.9}, {"member": "ZrO2", "r²SCAN+rVV10": 19.5, "r²SCAN": 19.9, "PBEsol": 20.3, "LDA": 19.1, "HSE06": 19.1}, {"member": "Hf0.75Zr0.25O2", "r²SCAN+rVV10": 17.7, "r²SCAN": 18.1, "PBEsol": 18.6, "LDA": 17.7, "HSE06": 17.4}, {"member": "Hf0.25Zr0.75O2", "r²SCAN+rVV10": 18.9, "r²SCAN": 19.3, "PBEsol": 19.8, "LDA": 18.7, "HSE06": 18.6}], "agreement": {"margin": 0.2, "all methods": {"on_each_member's_sign": {"agree": 5, "disagree": 0}, "on_each_pair's_order": {"agree": 10, "disagree": 0}}, "r²SCAN against r²SCAN+rVV10": {"on_each_member's_sign": {"agree": 5, "disagree": 0}, "on_each_pair's_order": {"agree": 10, "disagree": 0}, "mean_difference": 0.42, "mean_absolute_difference_as_percent_of_the_mean_size": 2.3, "mean_absolute_difference_in_changes_between_members_as_percent_of_their_mean_size": 3.3}, "PBEsol against r²SCAN+rVV10": {"on_each_member's_sign": {"agree": 5, "disagree": 0}, "on_each_pair's_order": {"agree": 10, "disagree": 0}, "mean_difference": 0.9, "mean_absolute_difference_as_percent_of_the_mean_size": 4.9, "mean_absolute_difference_in_changes_between_members_as_percent_of_their_mean_size": 6.7}, "LDA against r²SCAN+rVV10": {"on_each_member's_sign": {"agree": 5, "disagree": 0}, "on_each_pair's_order": {"agree": 10, "disagree": 0}, "mean_difference": -0.1, "mean_absolute_difference_as_percent_of_the_mean_size": 0.8, "mean_absolute_difference_in_changes_between_members_as_percent_of_their_mean_size": 20.0}, "HSE06 against r²SCAN+rVV10": {"on_each_member's_sign": {"agree": 5, "disagree": 0}, "on_each_pair's_order": {"agree": 10, "disagree": 0}, "mean_difference": -0.28, "mean_absolute_difference_as_percent_of_the_mean_size": 1.5, "mean_absolute_difference_in_changes_between_members_as_percent_of_their_mean_size": 8.3}}}]}